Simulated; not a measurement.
{"formula": "Sc3Ni20B6", "space_group": "Fm-3m", "property": "electric field gradients and quadrupole couplings", "method": {"name": "r²SCAN", "program": "our DFT code", "known_error": "In our tests on 74 crystals, 83 quadrupole couplings of various elements lay typically 10% from the measured ones, and within 25% four times in five, though small ones can be far off."}, "notes": ["The gradients are for atoms at rest. Vzz is the tensor's principal value of largest size. A coupling is the size of eQVzz/h, for the isotope's tabulated quadrupole moment Q (Stone, IAEA, INDC(NDS)-0833, 2021). A site's number counts its element's sites in the structure's order."], "caution": "Some of these results are doubtful; see the notes after them.", "values": {"sites": {"Sc1": {"Vzz_1e21_V_per_m2": 0.0}, "Sc2": {"Vzz_1e21_V_per_m2": 0.0}, "Ni1": {"Vzz_1e21_V_per_m2": 1.53, "asymmetry": 0.0, "isotope": "61Ni", "quadrupole_coupling_size_MHz": 6.01, "highest_NQR_line_MHz": 3.01}, "Ni2": {"Vzz_1e21_V_per_m2": 0.73, "asymmetry": 0.95, "isotope": "61Ni", "quadrupole_coupling_size_MHz": 2.87, "highest_NQR_line_MHz": 1.64}, "B": {"Vzz_1e21_V_per_m2": 0.09, "asymmetry": 0.0, "Vzz_axis": "along ⟨100⟩", "isotope": "11B", "quadrupole_coupling_size_MHz": 0.085, "highest_NQR_line_MHz": 0.042}}}, "structure": {"cell": {"a": 10.541}, "sites": [["Sc", "4a", 0, 0, 0], ["Sc", "8c", 0.25, 0.25, 0.25], ["Ni", "32f", 0.3858, 0.3858, 0.3858], ["Ni", "48h", 0, 0.1717, 0.1717], ["B", "24e", 0.2677, 0, 0]], "relaxed_in": "r²SCAN", "starting_structure": "a calculated one from the Materials Project"}, "ground_state": {"method": "r²SCAN", "program": "our DFT code", "energy_above_hull_meV_per_atom": 0, "magnetic_order": "none"}, "notes_on_the_results": {"notes": ["Among the atoms of B, Vzz lies along 3 different directions.", "By Löwdin's projections, B's p orbital along the axis of Vzz holds 0.98 electrons, and the two across it 0.99 each on average. These counts move charge from anions to cations, so they compare only between sites with like neighbours, and to about 0.03 electron. In our tests an imbalance of under 0.2 electron followed the gradient poorly.", "The gradient at Ni1 and Ni2 is less sure than the known error says. In our repeats of gradients over 0.3 × 10²¹ V/m² that passed our other checks, our DFT code's and VASP's sizes differed by over a quarter at 17 of 48 sites of Ni and 12 of 44 of Ir, against 4% of all others.", "At Ni1 and Ni2, a coarser mesh of k-points may change the gradient by up to a quarter, or by 0.04 × 10²¹ V/m² where it is small.", "Where the asymmetry is near 1, Vzz's sign and axis say little."]}, "run_times": {"this_property": ["Our DFT code, r²SCAN single point with electric field gradients (29 atoms, 7×7×7 k-mesh): 12 s on 16 vCPUs (AMD EPYC).", "Our DFT code, r²SCAN single point with electric field gradients (29 atoms, 6×6×6 k-mesh): 31 s on 4 vCPUs (AMD EPYC).", "Our DFT code, r²SCAN single point (29 atoms, 7×7×7 k-mesh): 25 s on 16 vCPUs (AMD EPYC).", "Together these used 12 vCPU-minutes."]}}